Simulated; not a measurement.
{"formula": "AlNbO4", "space_group": "Pbcn", "property": "lattice thermal conductivity", "of": {"temperature_K": 600}, "method": {"name": "the phonons' Boltzmann equation with three-phonon, four-phonon and isotope scattering, and wave-like tunnelling between branches, on forces from r²SCAN", "program": "The DFT code, phono3py 4.13 and FourPhonon 1.3, with our own scripts for the force constants", "known_error": "In our test of r²SCAN near 300 K on 7 crystals with such strongly damped phonons, it was typically a factor of 1.4 from the measured value, and mostly too low."}, "notes": ["The crystal is taken as perfectly ordered, and any mixing of its elements on one kind of site, as in a solid solution, would usually lower the conductivity, and greatly if their masses differ widely.", "The conductivity is a mean over directions, for the perfect lattice as it is at 0 K, whether or not that survives to this temperature.", "The force constants were fitted to the forces in 58 randomly displaced supercells, with Born charges found by perturbation theory with r²SCAN.", "The strongest bonds set the cubic forces' share, which says little of a loosely held atom.", "The carriers' medians are weighted by the heat that each mode carries, and that of the free path needn't be the product of the other two. These medians follow whichever modes still carry the heat, so more scattering can raise them.", "Branches are counted from the lowest at each wavevector.", "The phonons' mesh has 243 wavevectors, and a listed mode's share of the heat is that of all its equivalent wavevectors together. The modes nearest Γ also stand for the longer waves that the mesh misses, so their shares, and those of the lowest frequencies, depend on the mesh. The four-phonon rates are sampled at random, so the lifetime and share of a mode that is scattered mostly that way can be far off.", "Tunnelling between branches is in the conductivity, and is left out of the shares of the heat and of the medians.", "An element's sites are numbered in the order in which the structure lists them.", "Wavevectors q are in the reciprocal axes of the conventional cell.", "The remaining notes are on the crystal's structure and ground state.", "In a wide-gap oxide of Ti, V, Nb, Ta, Mo or W, the gap in r²SCAN is typically 0 to 15% below the measured edge of absorption, by our tests."], "caution": "Some of these results are doubtful; see the notes after them.", "structure": {"cell": {"a": 4.478, "b": 11.299, "c": 4.759}, "sites": [["Al", "4c", 0, 0.0662, 0.25], ["Nb", "4c", 0, 0.3331, 0.25], ["O", "8d", 0.2266, 0.1869, 0.0806], ["O", "8d", 0.2324, 0.0572, 0.5773]], "relaxed_in": "r²SCAN", "starting_structure": "a guess, made by putting other elements into another crystal's structure, and relaxing or resizing it with learned potentials"}, "values": {"conductivity_W_per_m_K": 3.5, "conductivity_by_axis_W_per_m_K": {"a": 4.0, "b": 2.4, "c": 4.1}, "isotopically_pure_conductivity_W_per_m_K": 3.5, "conductivity_in_100_nm_grains_W_per_m_K": 3.3, "conductivity_by_axis_within_one_100_nm_grain_W_per_m_K": {"a": 3.7, "b": 2.3, "c": 3.8}, "frequency_below_which_heat_is_carried_in_100_nm_grains_cm-1": {"50%": 140, "90%": 417}, "percent_of_heat_by_the_lowest_three_branches_in_100_nm_grains": 41, "lattice_thermal_diffusivity_mm2_per_s": 0.94, "isochoric_heat_capacity_MJ_per_m3_K": 3.74, "heat_carriers": {"median_free_path_nm": 3.7, "median_speed_km_per_s": 3.6, "median_lifetime_ps": 1.0, "percent_of_heat_capacity_that_carries_half_the_heat": 1.5}, "frequency_below_which_heat_is_carried_cm-1": {"50%": 121, "90%": 396}, "percent_of_heat_by_frequency_cm-1": {"0 to 100": 42, "100 to 200": 30, "200 to 300": 12, "300 to 400": 7, "400 to 500": 4, "500 to 600": 3, "over 600": 3}, "percent_of_heat_by_branch": {"1": 16, "2": 16, "3": 14, "4": 7, "5": 6, "6": 4, "7 to 72": 37}, "modes_that_carry_the_most_heat": [{"branch": 3, "at": "q = (1/9, 0, 0)", "equivalent_wavevectors": 2, "frequency_cm-1": 71, "speed_km_per_s": 8.4, "lifetime_ps": 7.2, "percent_of_heat": 5.5}, {"branch": 3, "at": "q = (0, 0, 1/9)", "equivalent_wavevectors": 2, "frequency_cm-1": 68, "speed_km_per_s": 8.4, "lifetime_ps": 5.9, "percent_of_heat": 4.1}, {"branch": 4, "at": "q = (0, 1/3, 0)", "equivalent_wavevectors": 2, "frequency_cm-1": 87, "speed_km_per_s": 8.5, "lifetime_ps": 2.9, "percent_of_heat": 3.0}, {"branch": 2, "at": "q = (1/9, 1/3, 1/9)", "equivalent_wavevectors": 8, "frequency_cm-1": 74, "speed_km_per_s": 4.4, "lifetime_ps": 3.4, "percent_of_heat": 2.4}, {"branch": 1, "at": "q = (0, 0, 1/9)", "equivalent_wavevectors": 2, "frequency_cm-1": 38, "speed_km_per_s": 4.8, "lifetime_ps": 10, "percent_of_heat": 2.3}, {"branch": 1, "at": "q = (1/9, 1/3, 0)", "equivalent_wavevectors": 4, "frequency_cm-1": 55, "speed_km_per_s": 4.0, "lifetime_ps": 6.3, "percent_of_heat": 2.1}, {"branch": 2, "at": "q = (1/9, 0, 1/9)", "equivalent_wavevectors": 4, "frequency_cm-1": 53, "speed_km_per_s": 4.7, "lifetime_ps": 4.7, "percent_of_heat": 1.9}, {"branch": 1, "at": "q = (1/9, 0, 1/9)", "equivalent_wavevectors": 4, "frequency_cm-1": 47, "speed_km_per_s": 3.5, "lifetime_ps": 7.4, "percent_of_heat": 1.7}], "heat_capacity_weighted_anharmonic_linewidth_percent_of_frequency": 4.9, "cubic_forces_at_classical_thermal_displacements_percent_of_harmonic": 18, "four_phonon_percent_of_heat_carrying_phonons_scattering": 16, "tunnelling_percent_of_conductivity": 36}, "ground_state": {"method": "r²SCAN", "program": "dft", "energy_above_hull_meV_per_atom": 17, "magnetic_order": "none"}, "notes_on_the_results": {"notes": ["The conductivity would be 13% higher without four-phonon scattering, and unchanged in the relaxation-time approximation.", "Our own correction for the longest sound waves, which phono3py's mesh samples poorly, gives 8% of the conductivity.", "The grains' walls are taken to scatter every phonon. The conductivity in grains includes 1.3 W/(m K) of tunnelling, which was calculated again with the walls' scattering added to the modes' widths. The values by axis within one grain include tunnelling.", "Tunnelling isn't calculated again for the mean values without four-phonon scattering and with one isotope of each element, but is held at 1.3 W/(m K).", "By the fitted force constants, the lowest optical mode at Γ is 94 cm⁻¹, with 45% of its kinetic energy on Nb, 35% on O (21% on O2 and 14% on O1) and 20% on Al; and the lowest mode of the waves that double the cell, at q = (0, 1/2, 0), is 49 cm⁻¹, with 69% of its kinetic energy on Nb, 19% on O (11% on O2) and 12% on Al. A mode can be low because its atoms are heavy, so these shares needn't show which atom is held most loosely.", "At 600 K its phonons are strongly damped. Heat then also shifts their frequencies, which is left out, and can change the value by a third or more.", "A separate calculation of its harmonic spectrum, by frozen waves, found no imaginary mode at its own wavevectors.", "The remaining notes are on the crystal's structure and ground state.", "The crystal lies 17 meV per atom above another structure of this formula, one from the Materials Project in space group C2/m."]}, "run_times": {"this_property": ["Drawing of randomly displaced supercells: 2 s on 4 vCPUs (AMD EPYC).", "r²SCAN single point, 54 runs: from 10 s (72 atoms, 2×2×2 k-mesh) to 26 s (120 atoms, 2×2×2 k-mesh) on 16 vCPUs (AMD EPYC), summing to 14 min.", "r²SCAN single point, 8 runs: from 24 s to 33 s (both of those: 72 atoms, 4 k-points) on 4 vCPUs (AMD EPYC), summing to 4.0 min.", "r²SCAN DFPT permittivity and Born charges with their ground state (24 atoms, 40 k-points, further k-points of its own for the field's response): 16 s on 16 vCPUs (AMD EPYC).", "phono3py and FourPhonon, phonon Boltzmann transport with three-phonon scattering and randomly sampled four-phonon processes, after a fit of force constants to given forces (24 atoms, 243 three-phonon q-points): 6.3 min on 16 vCPUs (AMD EPYC).", "Together these used 5.7 vCPU-hours."]}}